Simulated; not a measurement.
{"formula": "ZnNbF6", "space_group": "P-1", "property": "band gap", "method": {"name": "HSE06, without phonons or spin–orbit coupling", "program": "dft", "known_error": "In our one test on a magnet of a 4d or 5d metal HSE06's gap was about 2 eV wider than the measured one, and in 44 magnetic insulators of 3d metals it missed by 0.7 eV on average."}, "notes": ["The least direct gap is taken within one spin.", "An atomic sphere holds only a third to three quarters of a 4d or 5d ion's spin.", "Coordinates of k are in the reciprocal axes of the conventional cell.", "The remaining notes are on the crystal's structure and ground state.", "r²SCAN can choose the wrong magnetic order, or give one to a crystal that really has none."], "caution": "The crystal's structure or ground state is in some doubt; see the notes after the results.", "values": {"band_gap_eV": 2.19, "gap_type": "indirect", "valence_top_at": "Γ", "conduction_bottom_at": "zone-boundary point k = (0.5, 0.5, 0)", "least_direct_gap_eV": 2.23, "least_direct_gap_at": "zone-boundary point k = (0.5, 0.5, 0)", "sizes_of_the_largest_moments_within_atomic_spheres_μB": {"Nb": 0.49}}, "structure": {"cell": {"a": 5.103, "b": 5.169, "c": 5.459, "alpha": 63.91, "beta": 64.58, "gamma": 61.88}, "sites": [["Zn", "1a", 0, 0, 0], ["Nb", "1h", 0.5, 0.5, 0.5], ["F", "2i", 0.1434, 0.3682, 0.7448], ["F", "2i", 0.2515, 0.8767, 0.2556], ["F", "2i", 0.363, 0.7434, 0.7594]], "relaxed_in": "r²SCAN", "starting_structure": "a calculated one from the Alexandria database"}, "ground_state": {"method": "r²SCAN", "program": "dft", "energy_above_hull_meV_per_atom": 20, "band_gap_eV": 0.63, "magnetic_order": "ferromagnetic", "kind_of_order_is_decided_in_this_method": false}, "notes_on_the_results": {"notes": ["Both edges belong to the majority spin.", "The remaining notes are on the crystal's structure and ground state.", "The crystal's relaxation began in space group R-3 with 8 atoms in the primitive cell, and didn't keep that symmetry.", "The magnetic order is undecided, since the lowest states are too close to rank with confidence."]}, "run_times": {"this_property": ["HSE06 single point (8 atoms, 4×4×4 k-mesh, spin-polarised): 18 s on 16 vCPUs (AMD EPYC)."]}}